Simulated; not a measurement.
{"series": "Ions by the loss of H from MH3(OSiMe3), in the gas", "what_changes": "the central atom, M", "about": "These values are gathered from the members' own records, and the series may have further members that aren't given here. A pair of members is compared in the methods that have both. The methods disagree on it if two put it in opposite orders, each by more than any stated margin, and it's otherwise too close to tell if one is within that margin. Signs are counted likewise. A percentage is null where the mean size is within the margin. Agreement between methods doesn't show that they're right.", "quantities": [{"quantity": "the threshold at 0 K of dissociative attachment, with the electron on what is lost, in eV", "methods_and_checks": ["A threshold is the least energy that an electron has to bring for the parts at rest, with no barrier or resonance calculated, and a negative one means that the step gives out energy. Single points in PySCF, in a triple-zeta basis with diffuse functions (quadruple zeta for CCSD(T)), on ωB97X-D3(BJ) structures, with a shared spin–orbit shift and, unless the value is vertical, zero-point energy. A member may never have been made. Each ion has the lowest form that any start reached. Other isomers weren't searched for, and may lie lower. Thresholds of attachment aren't checked against measurements."], "members": [{"member": "e⁻ + SiH3(OSiMe3) → SiH2(OSiMe3) + H⁻", "ωB97M-V": 3.2, "PBE0-D3(BJ)": 3.14, "r²SCAN-D4": 3.06, "B2GP-PLYP-D3(BJ)": 3.34, "CCSD(T)": 3.23}, {"member": "e⁻ + GeH3(OSiMe3) → GeH2(OSiMe3) + H⁻", "ωB97M-V": 2.73, "PBE0-D3(BJ)": 2.8, "r²SCAN-D4": 2.71, "B2GP-PLYP-D3(BJ)": 2.95, "CCSD(T)": 2.85}, {"member": "e⁻ + SnH3(OSiMe3) → SnH2(OSiMe3) + H⁻", "ωB97M-V": 2.38, "PBE0-D3(BJ)": 2.44, "r²SCAN-D4": 2.33, "B2GP-PLYP-D3(BJ)": 2.56, "CCSD(T)": 2.46}], "agreement": {"margin": 0.05, "all methods": {"on_each_member's_sign": {"agree": 3, "disagree": 0}, "on_each_pair's_order": {"agree": 3, "disagree": 0}}, "PBE0-D3(BJ) against ωB97M-V": {"on_each_member's_sign": {"agree": 3, "disagree": 0}, "on_each_pair's_order": {"agree": 3, "disagree": 0}, "mean_difference": 0.0233, "mean_absolute_difference_as_percent_of_the_mean_size": 2.3, "mean_absolute_difference_in_changes_between_members_as_percent_of_their_mean_size": 15.9}, "r²SCAN-D4 against ωB97M-V": {"on_each_member's_sign": {"agree": 3, "disagree": 0}, "on_each_pair's_order": {"agree": 3, "disagree": 0}, "mean_difference": -0.07, "mean_absolute_difference_as_percent_of_the_mean_size": 2.5, "mean_absolute_difference_in_changes_between_members_as_percent_of_their_mean_size": 14.6}, "B2GP-PLYP-D3(BJ) against ωB97M-V": {"on_each_member's_sign": {"agree": 3, "disagree": 0}, "on_each_pair's_order": {"agree": 3, "disagree": 0}, "mean_difference": 0.18, "mean_absolute_difference_as_percent_of_the_mean_size": 6.5, "mean_absolute_difference_in_changes_between_members_as_percent_of_their_mean_size": 9.8}, "CCSD(T) against ωB97M-V": {"on_each_member's_sign": {"agree": 3, "disagree": 0}, "on_each_pair's_order": {"agree": 3, "disagree": 0}, "mean_difference": 0.0767, "mean_absolute_difference_as_percent_of_the_mean_size": 2.8, "mean_absolute_difference_in_changes_between_members_as_percent_of_their_mean_size": 11.0}}}, {"quantity": "the threshold at 0 K of dissociative ionisation, in eV", "methods_and_checks": ["A threshold is the least energy that an electron has to bring for the parts at rest, with no barrier or resonance calculated, and a negative one means that the step gives out energy. Single points in PySCF, in a triple-zeta basis with diffuse functions (quadruple zeta for CCSD(T)), on ωB97X-D3(BJ) structures, with a shared spin–orbit shift and, unless the value is vertical, zero-point energy. A member may never have been made. Each ion has the lowest form that any start reached. Other isomers weren't searched for, and may lie lower. The check that follows covers only the members that are marked as within it. On 16 measured thresholds of dissociative ionisation (of halomethanes, three hydrides and three carbonyls), ωB97M-V is off by a mean of 0.25 eV (2.1%), which passes the limit of 3% that was set beforehand, as do its trends."], "members": [{"member": "e⁻ + SiH3(OSiMe3) → SiH2(OSiMe3)⁺ + H + 2 e⁻", "ωB97M-V": 10.51, "PBE0-D3(BJ)": 10.48, "r²SCAN-D4": 10.56, "B2GP-PLYP-D3(BJ)": 10.46, "CCSD(T)": 10.63}, {"member": "e⁻ + GeH3(OSiMe3) → GeH2(OSiMe3)⁺ + H + 2 e⁻", "ωB97M-V": 10.48, "PBE0-D3(BJ)": 10.41, "r²SCAN-D4": 10.5, "B2GP-PLYP-D3(BJ)": 10.42, "CCSD(T)": 10.58}, {"member": "e⁻ + SnH3(OSiMe3) → SnH2(OSiMe3)⁺ (rearranged) + H + 2 e⁻", "note": "SnH2(OSiMe3)⁺ has 1 stretched or broken C–Si bond (4.68 Å) and 1 new Sn–C contact at a bonding distance (2.10 Å). So this value isn't comparable with an intact ion's.", "ωB97M-V": 9.51, "PBE0-D3(BJ)": 9.44, "r²SCAN-D4": 9.52, "B2GP-PLYP-D3(BJ)": 9.41, "CCSD(T)": 9.61}], "agreement": {"margin": 0.05, "all methods": {"on_each_member's_sign": {"agree": 3, "disagree": 0}, "on_each_pair's_order": {"agree": 2, "disagree": 0, "too_close_to_tell": 1}}, "PBE0-D3(BJ) against ωB97M-V": {"on_each_member's_sign": {"agree": 3, "disagree": 0}, "on_each_pair's_order": {"agree": 2, "disagree": 0, "too_close_to_tell": 1}, "mean_difference": -0.0567, "mean_absolute_difference_as_percent_of_the_mean_size": 0.6, "mean_absolute_difference_in_changes_between_members_as_percent_of_their_mean_size": 4.0}, "r²SCAN-D4 against ωB97M-V": {"on_each_member's_sign": {"agree": 3, "disagree": 0}, "on_each_pair's_order": {"agree": 2, "disagree": 0, "too_close_to_tell": 1}, "mean_difference": 0.0267, "mean_absolute_difference_as_percent_of_the_mean_size": 0.3, "mean_absolute_difference_in_changes_between_members_as_percent_of_their_mean_size": 4.0}, "B2GP-PLYP-D3(BJ) against ωB97M-V": {"on_each_member's_sign": {"agree": 3, "disagree": 0}, "on_each_pair's_order": {"agree": 2, "disagree": 0, "too_close_to_tell": 1}, "mean_difference": -0.07, "mean_absolute_difference_as_percent_of_the_mean_size": 0.7, "mean_absolute_difference_in_changes_between_members_as_percent_of_their_mean_size": 5.0}, "CCSD(T) against ωB97M-V": {"on_each_member's_sign": {"agree": 3, "disagree": 0}, "on_each_pair's_order": {"agree": 2, "disagree": 0, "too_close_to_tell": 1}, "mean_difference": 0.107, "mean_absolute_difference_as_percent_of_the_mean_size": 1.0, "mean_absolute_difference_in_changes_between_members_as_percent_of_their_mean_size": 2.0}}}, {"quantity": "the threshold at 0 K of dissociative attachment, with the electron on what remains, in eV", "methods_and_checks": ["A threshold is the least energy that an electron has to bring for the parts at rest, with no barrier or resonance calculated, and a negative one means that the step gives out energy. Single points in PySCF, in a triple-zeta basis with diffuse functions (quadruple zeta for CCSD(T)), on ωB97X-D3(BJ) structures, with a shared spin–orbit shift and, unless the value is vertical, zero-point energy. A member may never have been made. Each ion has the lowest form that any start reached. Other isomers weren't searched for, and may lie lower. Thresholds of attachment aren't checked against measurements."], "members": [{"member": "e⁻ + SiH3(OSiMe3) → SiH2(OSiMe3)⁻ + H", "ωB97M-V": 2.56, "PBE0-D3(BJ)": 2.52, "r²SCAN-D4": 2.58, "B2GP-PLYP-D3(BJ)": 2.67, "CCSD(T)": 2.61}, {"member": "e⁻ + GeH3(OSiMe3) → GeH2(OSiMe3)⁻ + H", "ωB97M-V": 1.49, "PBE0-D3(BJ)": 1.5, "r²SCAN-D4": 1.5, "B2GP-PLYP-D3(BJ)": 1.58, "CCSD(T)": 1.57}, {"member": "e⁻ + SnH3(OSiMe3) → SnH2(OSiMe3)⁻ + H", "ωB97M-V": 0.8, "PBE0-D3(BJ)": 0.76, "r²SCAN-D4": 0.75, "B2GP-PLYP-D3(BJ)": 0.76, "CCSD(T)": 0.78}], "agreement": {"margin": 0.05, "all methods": {"on_each_member's_sign": {"agree": 3, "disagree": 0}, "on_each_pair's_order": {"agree": 3, "disagree": 0}}, "PBE0-D3(BJ) against ωB97M-V": {"on_each_member's_sign": {"agree": 3, "disagree": 0}, "on_each_pair's_order": {"agree": 3, "disagree": 0}, "mean_difference": -0.0233, "mean_absolute_difference_as_percent_of_the_mean_size": 1.9, "mean_absolute_difference_in_changes_between_members_as_percent_of_their_mean_size": 2.8}, "r²SCAN-D4 against ωB97M-V": {"on_each_member's_sign": {"agree": 3, "disagree": 0}, "on_each_pair's_order": {"agree": 3, "disagree": 0}, "mean_difference": -0.00667, "mean_absolute_difference_as_percent_of_the_mean_size": 1.6, "mean_absolute_difference_in_changes_between_members_as_percent_of_their_mean_size": 4.0}, "B2GP-PLYP-D3(BJ) against ωB97M-V": {"on_each_member's_sign": {"agree": 3, "disagree": 0}, "on_each_pair's_order": {"agree": 3, "disagree": 0}, "mean_difference": 0.0533, "mean_absolute_difference_as_percent_of_the_mean_size": 4.9, "mean_absolute_difference_in_changes_between_members_as_percent_of_their_mean_size": 8.5}, "CCSD(T) against ωB97M-V": {"on_each_member's_sign": {"agree": 3, "disagree": 0}, "on_each_pair's_order": {"agree": 3, "disagree": 0}, "mean_difference": 0.0367, "mean_absolute_difference_as_percent_of_the_mean_size": 3.1, "mean_absolute_difference_in_changes_between_members_as_percent_of_their_mean_size": 5.7}}}]}